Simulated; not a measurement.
{"step": "Mo((CH3)3CN)2(N(CH3)2)2(NH2)* → Mo((CH3)3CN)2(N(CH3)2)2(NH)* + H*", "face": "β-Mo₂N(001)", "about": "Part of a network of reactions for the thermal atomic layer deposition of Mo2N on itself. The slab was cut from the crystal at rev-vdW-DF2's lattice (a = 4.244, c = 7.987 Å), and is 10.3 Å thick, with its lowest 67% of atoms held and Mo and N outermost. In rev-vdW-DF2 it had the lowest surface energy of 12 endings with the film's own formula, of 8 low-index faces that aren't polar, each in its smallest cell. In rev-vdW-DF2's tests of this slab with Cl, CO and an adatom, a finer k-mesh than the energies' moved an energy of adsorption by up to 0.03 eV (1.3%), a wider cell (where the site was the same) by 0.01 eV (0.4%), and more held layers by 0.01 eV (0.6%), where the percentages are of those energies' mean size. In rev-vdW-DF2 3.5% of the bulk crystal's phonon modes are imaginary, down to 125i cm⁻¹, so it may distort, though this slab didn't. By that functional's static energies this ending would take up more N wherever the film is stable, so a lone fragment here binds to a face that would probably be partly covered. Vibrations are taken on a rigid slab, so by the reduced mass the stretch of a bond to one of its N, other than H's, can be a quarter or more too low. The film is taken to be this form of the crystal, though it may grow in another, or be amorphous.", "method": "Plane-wave PAW DFT in our DFT code. rev-vdW-DF2 made the structures and vibrations, from starts that learned potentials proposed, and r²SCAN+rVV10, optB88-vdW and RPBE are single points on those structures. optB88-vdW is close kin to rev-vdW-DF2, so their agreement shows little, and RPBE has no dispersion, so it binds large fragments too weakly. A star marks what is adsorbed. Each fragment is alone in its cell on a clean face, where a film that grows is crowded and rough. Energies are electronic, with no zero-point energy unless they say so. The slab is Mo108N54, with its lowest 108 atoms held, in a cell of 1.62 nm² by 30 Å, with a dipole correction. Its k-mesh is 2×2 shifted for structures and 2×2 shifted for energies, which are extrapolated from a Gaussian smearing of 0.2 eV. Each energy had a search for lower electronic states. rev-vdW-DF2's also tested for a magnet, and the other methods have spin only where it found one. Wavenumbers are with the slab held still, so by the reduced mass the stretch of a bond to one of its atoms is too low, by up to about half where that atom is much the lighter. Reactants and products are each at their lowest found, and apart, from runs that aren't among those timed here. Atoms count as bonded within 1.22 times the sum of their covalent radii plus 0.1 Å, and hollows of different stacking aren't told apart.", "search": "The learned potential PET-MAD began 18 scans and 40 guesses with the bonds half made, and refined the lowest, which it also tried at 24 other places. Another learned potential climbed from 32 copies of the lowest tops. DFT tried 3 of the lowest paths, and a lower one may exist. Moves between sites and conformers are taken to be faster than the step. One calculator jumped between all these structures, which is the likely cause of any warning on its trajectory's energy.", "known_errors": ["Against 15 barriers of small molecules on Ru, Rh, Ir and NiAl, derived from measurements (three are those of functionals that match molecular beams, one of them RPBE), the mean absolute error was 0.41 eV (46% of the mean size) in rev-vdW-DF2, 0.50 (55%) in r²SCAN+rVV10, 0.35 (39%) in optB88-vdW and 0.16 (18%) in RPBE. On average rev-vdW-DF2 put the 7 from the gas 0.56 eV (77%) too low, the 5 splittings on the surface 0.29 eV (31%) too low and the 3 recombinations 0.28 eV (22%) too high. In rev-vdW-DF2, 29 differences between them of over 0.2 eV (0.87 on average) were 58% off, and 86% had the right sign. So rev-vdW-DF2 missed our pass mark (0.2 eV and 25%, with differences under 50% off and 85% right in sign). RPBE met it. Trends between faces are barely tested. No measured case had a halogen, a precursor or a large ligand, or was on Mo or a silicide.", "In all 26 whole reactions that were checked against tabulated enthalpies (of metal halides, carbonyls and RuO₄), all four methods put the way from the gaseous precursor to the film too far uphill, by a mean 1.6 to 1.9 eV a molecule (47% to 57% of the mean size). Their spread doesn't show this error, and how it's shared among the steps is unknown.", "A random 162 steps were searched again on PET-MAD alone, about three times as hard and from another seed. In rev-vdW-DF2 its top was over 0.1 eV lower (about 14% of a typical barrier) in 24, and that much higher in 11. Only 10 of the lower ones were converged saddles that lead to the products, and those were at most 0.5 eV lower.", "As a test of the program alone, VASP made r²SCAN+rVV10 single points on the same structures for 1099 steps of smaller fragments without spin. Its barriers differed from our DFT code's by a mean 0.004 eV (0.6% of their mean size), and by at most 0.03."], "outcome": "The top is a saddle that was converged on DFT's forces, with a negative curvature along its mode. DFT relaxations from its two sides gave the structures before and after it. Those could stop at 0.05 eV/Å, so either may be a shelf and no true minimum.", "top_above_the_reactants_eV": {"rev-vdW-DF2": 1.24, "r²SCAN+rVV10": 1.49, "optB88-vdW": 1.23, "RPBE": 0.88, "range": "0.61 eV, 50% of their mean size (0.26 eV without RPBE)"}, "reaction_energy_eV": {"rev-vdW-DF2": -0.01, "r²SCAN+rVV10": 0.04, "optB88-vdW": -0.05, "RPBE": -0.38, "range": "0.42 eV, 350% of their mean size (0.09 eV without RPBE)", "signs": "differ"}, "rates": {"about": "By transition-state theory, at kT/h over the highest in free energy of the top and the two sides, with no tunnelling, diffusion or count of equivalent paths. Where two fragments meet, a constant is per site, and is to be multiplied by both coverages. The adsorbate's atoms vibrate harmonically on a rigid slab, with imaginary modes and those under 50 cm⁻¹ raised to that, which understates the entropy of what is loosely bound.", "°C": [200, 300, 400], "forward": {"rev-vdW-DF2_zero_point_change_to_the_top_eV": -0.15, "rev-vdW-DF2_prefactor_over_the_top_at_300_°C_per_s": "5.6e+13", "log10_rate_constant_per_s": {"rev-vdW-DF2": [2.1, 4.2, 5.7], "r²SCAN+rVV10": [-0.6, 2.0, 3.8], "optB88-vdW": [2.2, 4.3, 5.8], "RPBE": [5.9, 7.4, 8.4], "range": [6.5, 5.4, 4.6], "range_without_RPBE": [2.8, 2.3, 2.0]}}, "backward": {"rev-vdW-DF2_zero_point_change_to_the_top_eV": -0.01, "rev-vdW-DF2_prefactor_over_the_top_at_300_°C_per_s": "9.2e+12", "log10_rate_constant_per_s": {"rev-vdW-DF2": [-0.3, 2.1, 3.7], "r²SCAN+rVV10": [-2.5, 0.2, 2.2], "optB88-vdW": [-0.6, 1.8, 3.5], "RPBE": [-0.4, 2.0, 3.6], "range": [2.2, 1.9, 1.5], "range_without_RPBE": [2.2, 1.9, 1.5]}}}, "in_rev-vdW-DF2": {"apart": {"Mo((CH3)3CN)2(N(CH3)2)2(NH2)*": "Mo to 4 Mo; H to 1 Mo (×3); N to 1 Mo (×4); C to 1 Mo", "Mo((CH3)3CN)2(N(CH3)2)2(NH)*": "Mo to 4 Mo and 1 N; N to 1 Mo (×4)", "H*": "H to 4 Mo"}, "along_the_path": {"before": {"eV_against_the_top_on_the_structures_mesh": -1.19, "parting_N48–H50_Å": 1.02, "bonded": "Mo to 4 Mo; H to 1 Mo; N to 1 Mo (×4)"}, "top": {"eV_against_the_top_on_the_structures_mesh": 0.0, "parting_N48–H50_Å": 1.45, "bonded": "Mo to 4 Mo; H to 1 Mo (×2); N to 1 Mo (×4)"}, "after": {"eV_against_the_top_on_the_structures_mesh": -1.21, "parting_N48–H50_Å": 2.91, "bonded": "Mo to 4 Mo; H to 1 Mo; N to 1 Mo (×4); H to 4 Mo"}}, "at_the_top": {"bonds_to_the_slab_Å": {"Mo1–Mo(s)": [3.17, 3.21, 3.29, 3.3], "H28–Mo(s)": [2.15], "N29–Mo(s)": [2.1], "N34–Mo(s)": [2.19], "N43–Mo(s)": [2.19], "N48–Mo(s)": [2.06], "H50–Mo(s)": [1.95]}, "own_bonds_Å": {"C2–C6": 1.54, "C6–C7": 1.54, "C6–C11": 1.54, "Mo1–N15": 1.75, "C6–N15": 1.45, "C16–C20": 1.54, "C20–C21": 1.54, "C20–C25": 1.55, "Mo1–N29": 2.0, "C20–N29": 1.5, "Mo1–N34": 2.24, "C30–N34": 1.47, "N34–C35": 1.47, "Mo1–N43": 2.27, "C39–N43": 1.47, "N43–C44": 1.47, "Mo1–N48": 2.09}, "bader_charge_e": -1.31, "bader_charges_e": {"Mo1": 1.96, "C2": 0.03, "C6": 0.39, "C7": 0.03, "C11": 0.03, "N15": -0.97, "C16": 0.03, "C20": 0.35, "C21": 0.02, "C25": -0.05, "N29": -1.09, "C30": 0.3, "N34": -1.09, "C35": 0.31, "C39": 0.3, "N43": -1.09, "C44": 0.31, "N48": -1.12}, "work_function_eV": {"clean": 4.16, "with_it": 3.19}, "d_band_centre_of_the_bonded_atoms_when_clean_eV": -0.32, "largest_move_of_a_slab_atom_Å": 0.19, "wavenumbers_cm-1": "1365i 50 56 63 83 85 98 103 106 138 150 156 165 187 197 200 211 214 217 218 239 256 264 265 268 275 280 283 291 299 303 310 313 316 330 344 357 364 370 387 399 426 443 461 473 494 501 512 516 533 554 564 585 609 706 759 785 853 863 878 895 895 910 915 925 929 954 970 1002 1005 1005 1007 1008 1049 1060 1099 1105 1108 1108 1111 1114 1163 1178 1183 1184 1187 1189 1193 1243 1271 1298 1336 1338 1343 1353 1356 1366 1369 1370 1382 1400 1402 1415 1416 1417 1421 1423 1427 1430 1432 1434 1435 1439 1440 1444 1448 1457 1464 1495 2676 2696 2773 2778 2807 2840 2893 2897 2910 2914 2939 2948 2951 2954 2955 2972 2993 3007 3015 3019 3022 3027 3030 3037 3052 3053 3061 3064 3116 3117 3359", "structure_Å": "Mo1 0.00 0.00 2.25; C2 0.34 1.22 6.11; H3 -0.75 1.22 6.19; H4 0.77 1.21 7.12; H5 0.65 2.16 5.61; C6 0.84 0.00 5.32; C7 2.37 0.04 5.20; H8 2.70 0.97 4.72; H9 2.74 -0.81 4.61; H10 2.83 -0.01 6.21; C11 0.40 -1.29 6.04; H12 0.83 -1.30 7.06; H13 0.75 -2.18 5.50; H14 -0.69 -1.33 6.13; N15 0.28 0.02 3.98; C16 -3.96 1.20 2.94; H17 -4.23 1.57 1.93; H18 -3.43 2.00 3.47; H19 -4.92 1.02 3.45; C20 -3.15 -0.10 2.85; C21 -2.74 -0.44 4.29; H22 -2.08 0.34 4.69; H23 -3.64 -0.51 4.93; H24 -2.21 -1.40 4.35; C25 -4.14 -1.19 2.38; H26 -4.93 -1.36 3.13; H27 -3.67 -2.17 2.19; H28 -4.67 -0.78 1.48; N29 -1.98 0.01 1.92; C30 -1.00 -3.01 2.55; H31 -1.96 -2.58 2.27; H32 -0.94 -3.05 3.66; H33 -0.95 -4.06 2.18; N34 0.10 -2.23 1.99; C35 1.33 -2.85 2.49; H36 1.28 -2.98 3.59; H37 1.44 -3.88 2.06; H38 2.22 -2.26 2.25; C39 -1.08 2.94 2.61; H40 -1.08 2.83 3.71; H41 -1.04 4.03 2.39; H42 -2.01 2.54 2.21; N43 0.07 2.26 2.01; C44 1.25 2.91 2.58; H45 1.27 3.99 2.27; H46 2.18 2.45 2.24; H47 1.22 2.90 3.68; N48 2.03 0.06 1.78; H49 2.67 0.58 2.39; H50 3.16 -0.65 1.20; Mo(s) 2.13 0.11 -0.27; Mo(s) -2.11 0.09 -0.17; Mo(s) 0.00 2.22 -0.18; Mo(s) -0.01 -2.02 -0.19; Mo(s) -4.31 -2.01 -0.25"}}, "notes": ["Whatever has over nine atoms other than H is in a wider cell than the rest. Each energy is taken against its own cell's clean slab."], "run_times": ["a search for a fragment's poses with the learned potential PET-MAD (212 atoms): 2,490 s on 16 vCPUs (Intel Xeon).", "a search for a step's saddles with the learned potential PET-MAD (212 atoms): 4,235 s on 16 vCPUs (Intel Xeon).", "rev-vdW-DF2 search for a saddle and its ends in our DFT code, with the learned potential PET-MAD choosing the steps (212 atoms): 11,051 s on 16 vCPUs (Intel Xeon).", "rev-vdW-DF2 relaxation of a slab in our DFT code (162 atoms): 446 s on 16 vCPUs (Intel Xeon).", "rev-vdW-DF2 single point on a slab in our DFT code, with a search for lower electronic states, 3 runs (162 to 212 atoms): 199 to 1,847 s each on 16 vCPUs (AMD EPYC, Intel Xeon).", "r²SCAN+rVV10 single point on a slab in our DFT code, with a search for lower electronic states, 2 runs (162 to 212 atoms): 359 to 519 s each on 16 vCPUs (AMD EPYC, Intel Xeon).", "optB88-vdW single point on a slab in our DFT code, with a search for lower electronic states, 2 runs (162 to 212 atoms): 121 to 306 s each on 16 vCPUs (AMD EPYC, Intel Xeon).", "RPBE single point on a slab in our DFT code, with a search for lower electronic states, 2 runs (162 to 212 atoms): 101 to 490 s each on 16 vCPUs (Intel Xeon).", "searches for saddles and their ends with a learned potential, and not DFT (212 atoms): 28 s on one shared H100.", "rev-vdW-DF2 force constants of an adsorbate by finite differences in our DFT code, 9 runs (212 atoms): 1,968 to 4,909 s each on 16 vCPUs (AMD EPYC, Intel Xeon)."]}